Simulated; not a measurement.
{"formula": "Al2SbAs", "space_group": "P-4m2", "property": "piezoelectric response", "method": {"name": "r²SCAN+rVV10, from the Berry phases and stresses of strained cells, the Born charges and the vibrations at Γ, at 0 K, with the response to a field in r²SCAN", "program": "dft", "known_error": "In our tests of r²SCAN on three crystals like wurtzite, d₃₃ was 2 to 20% from the measured one, and a soft crystal's coefficients, or those whose electrons' and atoms' parts largely cancel, can be much further off."}, "notes": ["The coefficients are the independent ones of one domain, in Voigt's notation, with x along a and y in the plane of a and b. e is for a held strain, and d for a free crystal.", "The values leave out spin–orbit coupling.", "The remaining notes are on the crystal's structure and ground state.", "Without spin–orbit coupling, a narrow gap in r²SCAN+rVV10 of a compound of Sb, Te, Hg or Tl can be too wide as well as too narrow.", "With spin–orbit coupling a gap in r²SCAN+rVV10 is usually too narrow, so it needn't be nearer the real one than the gap without."], "caution": "Some of these results are doubtful; see the notes after them.", "structure": {"cell": {"a": 4.177, "c": 5.92}, "sites": [["Al", "2g", 0, 0.5, 0.2692], ["Sb", "1a", 0, 0, 0], ["As", "1c", 0.5, 0.5, 0.5]], "relaxed_in": "r²SCAN+rVV10", "starting_structure": "an ordered model of a disordered alloy, made by putting other elements into a structure from the Materials Project or the Crystallography Open Database and relaxing it with the learned potential PET-OMat"}, "values": {"largest_longitudinal_e_C_per_m2": 0.1, "largest_longitudinal_d_pC_per_N": 1.0, "largest_shear_d_pC_per_N": 1.8, "size_of_hydrostatic_d_pC_per_N": 0.0, "largest_longitudinal_g_mV_m_per_N": 10.3, "largest_thickness_coupling_k2_percent": 0.1, "largest_shear_thickness_coupling_k2_percent": 0.2, "largest_clamped_film_e31f_C_per_m2": 0.09, "largest_harvesting_figure_GPa": 0.1, "e_C_per_m2": {"e15": -0.09, "e31": -0.08}, "d_pC_per_N": {"d15": -1.8, "d31": -0.8}, "elastic_constants_GPa": {"C11": 123, "C12": 25.9, "C13": 48.7, "C33": 101, "C44": 47.7, "C66": 25.8}}, "ground_state": {"method": "r²SCAN+rVV10", "program": "dft", "energy_above_hull_meV_per_atom": 37, "magnetic_order": "none"}, "notes_on_the_results": {"notes": ["The longitudinal e is largest in size along (x, y, z) = (0.82, 0.00, 0.58), at −0.10 C/m². Of that, −0.72 comes from the electrons with the atoms held, and +0.62 from the atoms' shifts, to which the vibration at 335 cm⁻¹ (78% Al and 13% As, by kinetic energy) gives +0.42.", "A plate's most nearly longitudinal thickness vibration has a coupling k² of up to 0.1%, with the plate's normal along (x, y, z) = (0.82, 0.00, 0.58). Along it, the static permittivity with the cell held is 11.1, and the stiffness against stretching is 130 GPa. A shear thickness vibration's k² is up to 0.2%, with the normal along a. Its motion is along (x, y, z) = (0.00, 0.00, 1.00), with an e of 0.09 C/m² in size and a stiffness at zero field of 47.7 GPa. The static permittivity along that normal is 11.0.", "In a film that its substrate holds in the plane, the transverse coefficient e₃₁,f, which is the charge on its faces for a stretch in the plane, is up to 0.09 C/m² in size, with the film's normal along the lattice's [110]. With that normal, e₃₁,f is −0.09 C/m² for a stretch along (x, y, z) = (0.50, −0.50, 0.71), against +0.09 for one across that. Of the −0.09, −0.62 comes from the electrons with the atoms held, and +0.53 from the atoms' shifts, which follow the vibration at 335 cm⁻¹ (78% Al and 13% As, by kinetic energy). The harvesting figure e₃₁,f²/ε is up to 0.1 GPa, with the normal along the lattice's [110], where the film's relative permittivity is 11.0.", "In size, the largest longitudinal d is 1.0 pC/N, along (x, y, z) = (0.82, 0.00, 0.58). The largest voltage coefficient g of a plate with electrodes on its faces, which is d over the free crystal's permittivity, both along its normal, is 10.3 mV m/N, along (x, y, z) = (0.82, 0.00, 0.58). The largest shear coefficient of any cut is 1.8 pC/N in size, with the field along a, and the shear in a plane that contains the field. The crystal isn't polar, so an equal pressure on all sides gives no polarisation.", "The electrons' and the atoms' parts largely cancel, so e and the figures that follow from it are rough."]}, "run_times": {"this_property": ["r²SCAN+rVV10 finite-difference Γ-point phonons with their ground state (4 atoms, 216 k-points): 14 s on 16 vCPUs (AMD EPYC).", "r²SCAN DFPT permittivity and Born charges with their ground state (4 atoms, 216 k-points, 1,000-point k-mesh for the density and further k-points of its own for the field's response): 42 s on 4 vCPUs (AMD EPYC).", "r²SCAN+rVV10 single point with Berry-phase polarisation, 5 runs (4 atoms, 384 k-points): 15 to 26 s each on 4 vCPUs (AMD EPYC), summing to 98 s.", "Together these used 13 vCPU-minutes."]}}